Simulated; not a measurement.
{"formula": "ThC2", "space_group": "C2/c", "property": "relaxed structure and ground state", "method": {"name": "optB88-vdW", "program": "VASP 6.6.1", "in_general": "The crystal is relaxed with density functional theory in VASP, a plane-wave PAW code, using optB88-vdW, a nonlocal van der Waals functional, with spin. DFT starts from a learned potential's guess (PET-MAD or PET-OMat) where that lies near the starting structure, and from the starting structure too where the guess goes far. A few collinear magnetic orders are tried wherever a moment survives, and the relaxation keeps the starting symmetry unless such an order lowers it. All this is at 0 K, for perfectly ordered crystals, without zero-point energy, spin–orbit coupling or a Hubbard U. VASP gives the energies, forces and stresses, and our own optimiser moves the atoms and the cell, with the stress corrected for the finite cutoff."}, "notes": ["Thorium has no stable isotope, so this crystal is radioactive."], "structure": {"cell": {"a": 6.741, "b": 4.263, "c": 6.735, "beta": 103.85}, "sites": [["Th", "4e", 0, 0.2067, 0.25], ["C", "8f", 0.1994, 0.3686, 0.9475]], "relaxed_in": "optB88-vdW", "starting_structure": "a calculated one from the Materials Project", "before_relaxation": {"space_group": "C2/c", "cell": {"a": 6.728, "b": 4.269, "c": 6.728, "beta": 103.74}, "sites": [["Th", "4e", 0, 0.2111, 0.25], ["C", "8f", 0.1994, 0.3677, 0.9469]]}}, "values": {"volume_Å3_per_atom": 15.66, "density_g_per_cm3": 9.05, "formation_energy_eV_per_atom": -0.377, "band_gap_eV": 0.0, "magnetic_order": "none"}, "notes_on_the_results": {"notes": ["Relaxed ThC₂: space group C2/c, 6 atoms in the primitive cell, 15.66 Å³ per atom, 9.05 g/cm³", "Neighbours: Th has 10 C at 2.45 to 2.96 Å and 6 Th (2 at 3.80 and 4 at 3.99 Å). C has 1 C at 1.33 Å and 5 Th at 2.45 to 2.96 Å.", "Formation energy: −0.377 eV per atom, from fcc Th (space group Fm-3m) and graphite (space group P6_3/mmc).", "Magnetism: no moments. No lower state came from starting with parallel spins.", "Band gap (optB88-vdW): none, so it is a metal. The density of states at the Fermi level, averaged over about 0.1 eV, is 0.38 per eV per atom."]}, "run_times": {"this_calculation": ["VASP, optB88-vdW single point, 4 runs (6 atoms): from 41 s (63 k-points, spin-polarised, light settings) to 74 s (500 k-points) on 16 vCPUs, summing to 3.8 min.", "The learned potential PET-OMat, finite-difference Hessian to precondition DFT's relaxation, 2 runs (6 atoms): 9 to 10 s each on 4 vCPUs (Intel Xeon).", "VASP, optB88-vdW relaxation, 2 runs (6 atoms): 2.7 min (240 k-points, 5 steps) and 3.0 min (500 k-points, 3 steps) on 16 vCPUs.", "VASP, optB88-vdW single point with band energies (6 atoms, 500 k-points, bands at 356 k-points): 98 s on 16 vCPUs (Intel Xeon).", "Together these used 3.0 vCPU-hours."]}}